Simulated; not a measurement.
{"formula": "GeV4Te4S4", "space_group": "F-43m", "property": "dielectric response", "method": {"name": "PBEsol+U (U = 2.4 eV on V) perturbation theory, at 0 K", "program": "dft", "known_error": "In our tests of PBEsol on magnetic insulators, nearly all with a U, the electronic permittivity was typically 17% above the measured one (17 crystals, whose mean errors ran from 5 to 40%), and the static one typically 15% off, mostly too high, and at worst by about 43% (19, many measured at room temperature)."}, "notes": ["The values leave out spin–orbit coupling.", "The remaining notes are on the crystal's structure and ground state.", "r²SCAN can choose the wrong magnetic order, or give one to a crystal that really has none."], "caution": "The crystal's structure or ground state is in some doubt; see the notes after the results.", "values": {"static_permittivity": null, "electronic_permittivity": null, "ionic_permittivity": null, "refractive_index": null, "principal_refractive_indices": null, "birefringence": null, "reflectance_below_the_gap": null, "electronic_polarisability_Å3_per_formula_unit": null, "static_permittivity_tensor": null, "electronic_permittivity_tensor": null, "born_charges_e": null, "infrared_active_frequencies_cm-1": null, "permittivity_that_each_adds": null, "other_optical_frequencies_cm-1": null, "highest_polar_longitudinal_frequency_cm-1": null}, "structure": {"cell": {"a": 10.773}, "sites": [["Ge", "4a", 0, 0, 0], ["V", "16e", 0.402, 0.402, 0.402], ["Te", "16e", 0.1372, 0.1372, 0.1372], ["S", "16e", 0.6158, 0.6158, 0.6158]], "relaxed_in": "r²SCAN", "starting_structure": "a calculated one, made by putting other elements into a structure from the Materials Project or the Crystallography Open Database and relaxing it with the learned potential PET-OMat"}, "ground_state": {"method": "r²SCAN", "program": "dft", "energy_above_hull_meV_per_atom": 68, "magnetic_order": "antiferromagnetic"}, "notes_on_the_results": {"notes": ["No permittivity is given. In r²SCAN the gap is under 0.3 eV, so the crystal was relaxed again in PBEsol+U, with a U of 2.4 eV on V. These results are for that crystal, and the structure that is given is the one from which it began. The new cell is 1.4% smaller, and its gap on the k-mesh is 0.15 eV. In PBEsol+U the crystal has no gap, so it screens a steady field completely.", "The remaining notes are on the crystal's structure and ground state.", "In its magnetic order, a distortion strains the crystal by up to 1.1% and shifts atoms by up to 0.02 Å, which is averaged out in the structure that is given.", "The ground state's band edges weren't searched for again with spin–orbit coupling, so its gap with that may be too wide.", "Calculated moments can open a gap as narrow as this crystal's in one that is really a metal, as r²SCAN's do in TaSe₂, though a real gap may also be wider."]}, "run_times": {"this_property": ["r²SCAN+U single point, 4 runs (26 atoms, 3×3×3 k-mesh, spin-polarised): 36 s to 2.1 min each on 4 vCPUs (Intel Xeon), summing to 4.1 min.", "r²SCAN+U single point (26 atoms, 64 k-points, spin-polarised): 69 s on 16 vCPUs (Intel Xeon).", "r²SCAN+U search for the lowest filling of the orbitals (26 atoms, 4 k-points, spin-polarised, light settings): 25 min on 4 vCPUs (Intel Xeon).", "r²SCAN+U relaxation (26 atoms, 64 k-points, spin-polarised, 7 steps): 83 s on 16 vCPUs (AMD EPYC).", "PBEsol+U single point, 5 runs (26 atoms, spin-polarised): from 16 s to 71 s (both of those: 3×3×3 k-mesh) on 4 vCPUs (Intel Xeon), summing to 3.0 min.", "PBEsol+U search for the lowest filling of the orbitals (26 atoms, 4 k-points, spin-polarised, light settings): 20 min on 4 vCPUs (Intel Xeon).", "PBEsol+U relaxation (26 atoms, 36 k-points, spin-polarised, 7 steps): 45 s on 16 vCPUs (Intel Xeon).", "PBEsol+U single point with band energies, 4 runs (26 atoms, 64 k-points, spin-polarised): from 13 s (bands at 4 k-points) to 1.8 min (bands at 30 k-points) on 16 vCPUs, summing to 4.5 min.", "Together these used 5.5 vCPU-hours."]}}